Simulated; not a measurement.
{"formula": "Ba2PtTiO6", "space_group": "Fm-3m", "property": "elastic stiffness", "method": {"name": "r²SCAN, from the stresses under strains of about 1% with the atoms relaxed, at 0 K", "program": "dft", "known_error": "In our tests of r²SCAN on semiconductors and insulators without moments, the bulk modulus was typically 6% from the measured one (167 crystals), and the shear modulus 4%, mostly too high (57)."}, "notes": ["The constants are the independent ones, in Voigt's notation.", "The first three moduli are a polycrystal's, as Hill's means of Reuss's and Voigt's bounds, and they give the sound speeds and the Debye temperature. The hydrostatic bulk modulus is a single crystal's, in the limit of zero pressure. The minimum conductivity is Cahill's estimate of what vibrations alone would carry in the same solid fully disordered, at high temperature, and isn't the crystal's.", "An elastically stable crystal can still have unstable vibrations.", "The values leave out spin–orbit coupling.", "The remaining notes are on the crystal's structure and ground state.", "In our tests on compounds of Rh, Ir, Pd, Pt or Au with oxygen or a halogen, the gap in r²SCAN was typically 30 to 50% narrower than HSE06's, which may itself be too wide."], "values": {"bulk_modulus_GPa": 180, "shear_modulus_GPa": 98.9, "young_modulus_GPa": 251, "poisson_ratio": 0.27, "elastically_stable": true, "elastic_constants_GPa": {"C11": 308, "C12": 117, "C44": 101}, "density_g_per_cm3": 7.91, "hydrostatic_bulk_modulus_GPa": 180, "bulk_modulus_bounds_GPa": [180, 180], "shear_modulus_bounds_GPa": [98.9, 99.0], "universal_anisotropy_index": 0.0, "bulk_over_shear_modulus": 1.82, "young_moduli_along_x_y_z_GPa": [244, 244, 244], "linear_compressibilities_along_x_y_z_per_TPa": [1.85, 1.85, 1.85], "longitudinal_sound_speed_km_per_s": 6.29, "transverse_sound_speed_km_per_s": 3.54, "mean_sound_speed_km_per_s": 3.94, "debye_temperature_K": 500, "minimum_lattice_thermal_conductivity_W_per_m_K": 1.4}, "structure": {"cell": {"a": 8.018}, "sites": [["Ba", "8c", 0.25, 0.25, 0.25], ["Pt", "4a", 0, 0, 0], ["Ti", "4b", 0.5, 0.5, 0.5], ["O", "24e", 0.2536, 0, 0]], "relaxed_in": "r²SCAN", "starting_structure": "a calculated one from the Alexandria database"}, "ground_state": {"method": "r²SCAN", "program": "dft", "energy_above_hull_meV_per_atom": 19, "magnetic_order": "none"}, "run_times": {"this_property": ["r²SCAN relaxation in a fixed cell for the elastic constants, 2 runs (10 atoms, 5×5×5 k-mesh, 4 steps): 15 to 16 s each on 4 vCPUs (AMD EPYC)."]}}